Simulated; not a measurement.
{"formula": "BaNp2S4", "space_group": "Cmcm", "property": "orbital make-up of the electronic states", "method": {"name": "r²SCAN+rVV10, with Löwdin's projections of the states", "program": "our DFT code", "known_error": "In our tests on 61 crystals, our DFT code and VASP agreed within 0.05 eV on a centre and 1 point on a share nine times in ten, but another choice of orbitals often changes a share by 10 to 60% of itself, and typically moves a centre by 0.1 eV, or by 0.3 for an early metal's d and 0.7 for a metal's p."}, "notes": ["Our DFT code projects the states on free atoms' orbitals, made orthogonal by Löwdin's method, and our own script averages over energy, so counts and shares are approximate.", "A shell's centre is the mean energy of the middle 80% of its filled states, over all its element's atoms, and its marks are the means around their 10% and 90% points. Its count includes its share of the bonds, so a formally empty shell has one too.", "Energies are from the Fermi level, and states are counted down to −12 eV, or −17 for Ba 5p, Np 6d and S 3p. A shell may have gaps between its marks, so its centre is a mean and needn't be a level. Weight in a distant band can pull a mark far out, and the centre too.", "In reality the 5f states of Np are much changed by spin–orbit coupling and by correlation, which are left out, so their figures are only a rough guide.", "Densities of states are of both spins, and are converged to about 5%, except beside narrow peaks and in dips. Those at the Fermi level are averaged over about 0.1 eV, so beside a steep edge they take in its tail.", "The rest of the states lies in shells that aren't named, such as most elements' outer s, or in no orbital, as between the atoms. Most metals' empty p shells aren't projected on, so their neighbours' counts and shares take in part of that weight.", "The empty d shell of Ba is projected on for the shares, and not for the counts.", "The d shells of Ba and Np are wide enough to take in part of the neighbours' states, so their weight in the filled states and at the Fermi level can be too high.", "These states are calculated without spin–orbit coupling, which would split Ba 5p.", "The remaining notes are on the crystal's structure and ground state.", "A partly filled 5f shell has several states in r²SCAN, and a calculation can end in one that is up to 0.1 eV per atom above the lowest, with another gap and another ranking of the magnetic orders.", "The ground state's moments on neptunium are the spins alone, without the orbital moments that spin–orbit coupling brings. The real moments on neptunium, and their order, may be quite different, or they may vanish.", "r²SCAN puts the filled 5f levels of neptunium too high and the empty ones too low, which can close a gap, and then makes its magnetic order unreliable.", "r²SCAN+rVV10 can give a metal moments that are too large, or that the real one lacks, and can choose the wrong order."], "caution": "The crystal's structure or ground state is in some doubt; see the notes after the results.", "values": {"filled_shells": {"Ba 5p": {"electrons_per_atom": 6.0, "centre_eV": -13.47, "lower_mark_eV": -14.1, "upper_mark_eV": -12.3}, "Np 6d": {"electrons_per_atom": 2.0, "centre_eV": null, "lower_mark_eV": null, "upper_mark_eV": -2.2}, "Np 5f": {"electrons_per_atom": 4.2, "centre_eV": -0.75, "lower_mark_eV": -2.3, "upper_mark_eV": -0.3}, "S 3p": {"electrons_per_atom": 4.7, "centre_eV": -3.34, "lower_mark_eV": -4.5, "upper_mark_eV": -2.3}}, "states_at_the_fermi_level_per_eV_per_atom": 0.071, "mean_states_per_eV_per_atom_in_ranges_from_the_fermi_level": {"−1.5 to 0 eV": 0.76, "−0.3 to 0 eV": 0.47, "0 to 0.3 eV": 0.042, "0 to 1.5 eV": 0.49}, "shares_at_the_fermi_level_percent": {"Np 5f": 73, "S 3p": 16, "Np 6d": 7, "Ba 5d": 2, "the rest": 2}, "states_at_the_fermi_level_per_eV_per_atom_of_its_element": {"Ba 5d": 0.012, "Np 6d": 0.016, "Np 5f": 0.18, "S 3p": 0.02}}, "structure": {"cell": {"a": 4.121, "b": 13.518, "c": 13.643}, "sites": [["Ba", "4c", 0, 0.1122, 0.25], ["Np", "8f", 0, 0.3672, 0.0661], ["S", "4a", 0, 0, 0], ["S", "4c", 0, 0.4442, 0.25], ["S", "8f", 0, 0.2659, 0.6131]], "relaxed_in": "r²SCAN+rVV10", "starting_structure": "a calculated one from the Alexandria database"}, "ground_state": {"method": "r²SCAN+rVV10", "program": "our DFT code", "energy_above_hull_meV_per_atom": 26, "magnetic_order": "ferromagnetic", "kind_of_order_is_decided_in_this_method": false}, "notes_on_the_results": {"notes": ["Part of Np 6d lies far down, among the s bands, which pull its lower mark down to −13.1 eV, and can pull its centre too, which comes out at −4.97 eV, so neither is given as a value.", "Within 1.5 eV of the Fermi level the density of states, per eV and atom and averaged over about 0.1 eV, is highest (2.20) at −0.70 eV. It stays above half of that from −0.93 to −0.53 eV. Unaveraged, it is under 0.002, as in a gap or a very light band, from about −2.06 to −0.96 eV.", "The remaining notes are on the crystal's structure and ground state.", "The magnetic order is undecided, since the lowest states are too close to rank with confidence.", "The ground state's bands, in r²SCAN+rVV10, touch or overlap only slightly, and that functional can close a real gap.", "Spin–orbit coupling takes the ground state's density of states at the Fermi level from 0.07 to 0.15 per eV per atom."]}, "run_times": {"this_property": ["Our DFT code, r²SCAN+rVV10 single point with density of states, 2 runs (14 atoms, 243 k-points, 1,445-point k-mesh for the density of states, spin-polarised): 4.0 to 4.7 min each on 16 vCPUs (Intel Xeon).", "Of these, the runs added for the analysis of the shells (methods run: r²SCAN+rVV10) used 63 vCPU-minutes.", "Of these, the runs added for the analysis of the Fermi level (methods run: r²SCAN+rVV10) used 75 vCPU-minutes.", "A calculation may also rest on runs that weren't added for it."]}}